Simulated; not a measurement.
{"formula": "Ba3Ta6Si4O26", "space_group": "P-62m", "property": "vacancy", "of": {"defect": "Ta vacancy", "charge": 0}, "method": {"name": "r²SCAN supercell, relaxed in a fixed cell", "program": "dft", "known_error": "In 25 pure metals the vacancy's energy was 0.3 eV from the measured one on average and up to 1.1 eV off, and five vacancies other than O's in compounds with a gap were 0.2 to 1.1 eV too low; no alloy or metallic compound was checked, and of magnetic compounds only two oxides, whose O vacancies were 0.3 and 0.9 eV too high."}, "notes": ["It is in a supercell of 117 atoms that repeats every 11.9 Å.", "In the compound the chemical potential of Ta is at most its element's, and wherever it is lower, the vacancy costs less by as much.", "Only the neutral defect was calculated, though in a crystal with a gap a charged one may cost less.", "The values leave out spin–orbit coupling.", "The remaining notes are on the crystal's structure and ground state.", "In a wide-gap oxide of Ti, V, Nb, Ta, Mo or W, the gap in r²SCAN is typically 0 to 15% below the measured edge of absorption, by our tests."], "caution": "Some of these results are doubtful; see the notes after them.", "values": {"formation_energy_with_its_atom_put_in_its_element_eV": 16.59, "the_same_with_no_atom_moved_eV": 21.12, "element_as": "bcc Ta (space group Im-3m)", "change_of_net_moment_muB": 1.0}, "structure": {"cell": {"a": 9.034, "c": 7.737}, "sites": [["Ba", "3f", 0.3972, 0, 0], ["Ta", "6i", 0.7618, 0, 0.256], ["Si", "4h", "1/3", "2/3", 0.2933], ["O", "2d", "1/3", "2/3", 0.5], ["O", "3f", 0.773, 0, 0], ["O", "3g", 0.7197, 0, 0.5], ["O", "6i", 0.1786, 0, 0.2676], ["O", "12l", 0.1826, 0.6948, 0.2151]], "relaxed_in": "r²SCAN", "starting_structure": "a measured one from the Crystallography Open Database"}, "ground_state": {"method": "r²SCAN", "program": "dft", "energy_above_hull_meV_per_atom": 0, "magnetic_order": "none"}, "notes_on_the_results": {"notes": ["Relaxing moves the nearest atoms: 6 O by between 0.88 Å inwards and 0.15 Å outwards. That counts only the distance from the site, and the whole move is up to 1.72 Å. The distances that shorten by 0.4 Å or more, to under 3.6 Å, are 2 O–O from 2.86 to 1.34 Å, 2 O–Ta from 4.48 to 3.26 Å, 1 O–O from 2.79 to 2.28 Å, 1 O–O from 3.90 to 2.87 Å and 1 O–O from 4.52 to 3.15 Å.", "The crystal's gap in r²SCAN is 3.63 eV, and the vacancy leaves 1.0 empty states in it, about 1.5 eV above the valence band. Its filled levels lie up to about 0.3 eV above the valence band.", "Many real oxides, nitrides and halides trap a hole on one or two anions beside a cation's vacancy, and a functional without exact exchange tends to spread it. So such a vacancy's empty levels may lie much deeper in the gap, and nothing here shows that it is a shallow acceptor.", "A learned potential (PET-OMat) gave DFT its first guess. It also pushed the atoms around this vacancy to look for other minima, and the lowest that it reached in that way led DFT to the form that counts. Such a search can miss a still lower one. Ten further starting structures for DFT had a new bond or two between the vacancy's anions, or one anion moved into the empty site. Those gave no clearly lower form. Also relaxed: the same site from a starting structure with bonded anions, 0.13 eV higher (its largest move is O's 1.67 Å, its shortest new contact is O–O at 1.34 Å and its highest filled level lies about 0.4 eV above the valence band); the same site from a starting structure with an anion in the empty site, 0.20 eV higher (its largest move is O's 1.89 Å, its shortest new contact is O–O at 1.29 Å and its highest filled level lies about 0.4 eV above the valence band); the same site from a starting structure with bonded anions, 0.65 eV higher (its largest move is O's 1.88 Å and its shortest new contact is O–O at 1.24 Å); the same site from a starting structure with bonded anions, 0.98 eV higher; the same site from a starting structure with bonded anions, 1.32 eV higher; the same site from a starting structure with bonded anions, 1.83 eV higher; the same site from a starting structure with an anion in the empty site, 1.86 eV higher; the same site from a starting structure with bonded anions, 2.40 eV higher; the same site from the undistorted crystal, 3.47 eV higher."]}, "run_times": {"this_property": ["The learned potential PET-OMat, relaxations of a supercell with a vacancy (116 atoms, 1 defect position): 3.1 min on 16 vCPUs (Intel Xeon).", "r²SCAN relaxation in a fixed cell, 25 runs (4 k-points): from 39 s (116 atoms, 12 steps) to 6.2 min (116 atoms, spin-polarised, 13 steps) on 16 vCPUs, summing to 65 min.", "r²SCAN single point, 28 runs: from 26 s (39 atoms, 81 k-points) to 6.7 min (116 atoms, 3×3×3 k-mesh, spin-polarised) on 16 vCPUs, summing to 35 min.", "r²SCAN single point (39 atoms, 12 k-points): 16 s on 4 vCPUs (Intel Xeon).", "Together these used 27 vCPU-hours.", "Its runs, timed or not, include those on the perfect crystal, but not any shared ones behind its element's energy."]}}